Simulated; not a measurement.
{"formula": "HfAgAu6", "space_group": "C2/m", "property": "plasma frequency and Fermi velocity", "method": {"name": "r²SCAN", "program": "The DFT code and BoltzTraP2 26.3.1", "known_error": "In our tests on 28 metals, its plasma frequencies missed the measured ones by 13% in the median and were mostly too high, most of all in the magnets Fe and FeSn, at 1.7 and 2.6 times the measured."}, "notes": ["BoltzTraP2 interpolated the bands from 1130 irreducible k-points. The sums over the Fermi surface are at 300 K, without spin–orbit coupling. The plasma frequency is Drude's, unscreened. All electrons are taken to have one mean free path λ, which isn't calculated. Correlations that make electrons heavier are left out."], "values": {"plasma_frequency_eV": 4.79, "rms_fermi_velocity_1e5_m_per_s": 6.54, "resistivity_times_mean_free_path_1e-16_ohm_m2": 15.1, "lowest_plasma_frequency_eV": 4.42, "highest_plasma_frequency_eV": 5.13, "resistivity_times_mean_free_path_along_best_axis_1e-16_ohm_m2": 13.9, "resistivity_times_mean_free_path_along_worst_axis_1e-16_ohm_m2": 17.8}, "structure": {"cell": {"a": 9.197, "b": 4.143, "c": 8.408, "beta": 117.57}, "sites": [["Hf", "2a", 0, 0, 0], ["Ag", "2c", 0, 0, 0.5], ["Au", "4i", 0.2479, 0, 0.3726], ["Au", "4i", 0.25, 0, 0.8768], ["Au", "4i", 0.4966, 0, 0.7521]], "relaxed_in": "r²SCAN", "starting_structure": "a calculated one from the Alexandria database"}, "ground_state": {"method": "r²SCAN", "program": "dft", "energy_above_hull_meV_per_atom": 26, "magnetic_order": "none"}, "notes_on_the_results": {"notes": ["The plasma frequency is 5.13 eV at 3° from a, 4.80 along b and 4.42 at 3° from the normal to the ab plane, with a root mean square of 4.79. On their own k-mesh, these sums have 0.36 states per eV and atom at the Fermi level.", "The resistivity times λ is 13.9 × 10⁻¹⁶ Ω m² at 3° from a, 14.1 along b and 17.8 at 3° from the normal to the ab plane, with a harmonic mean of 15.1."]}, "run_times": {"this_property": ["r²SCAN single point with band energies, 6 runs (8 atoms, 375 k-points): from 11 s (bands at 148 k-points) to 21 s (bands at 320 k-points) on 16 vCPUs (AMD EPYC), summing to 1.7 min.", "BoltzTraP2, band interpolation and Boltzmann transport, 3 runs (8 atoms): from 8 s (4 bands, 148 irreducible k-points) to 11 s (5 bands, 1,130 irreducible k-points) on 4 vCPUs (AMD EPYC), summing to 28 s.", "Together these used 29 vCPU-minutes."]}}